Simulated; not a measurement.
{"formula": "Ba3Al3As5", "space_group": "R-3c", "property": "point defect", "of": {"defect": "Tm on Ba's site", "site": ["Ba", "6a", 0, 0, 0.25]}, "method": {"name": "r²SCAN+rVV10 supercell at one k-point, searched from several starting structures in PBEsol, corrected for its size, and set against HSE06's band edges, with the 4f electrons of Tm held in the core, as many as Tm³⁺ has", "program": "VASP 6.6.1, with our DFT code for the band edges and the permittivity, and pydefect 0.10.1 for the correction", "known_error": "This sort of defect wasn't checked systematically, but donors' levels deeper than 0.1 eV were 0.4 eV from measured ones on average, and anion vacancies' 0.6 eV; any level at which the 4f shell of Tm gains or loses an electron is missing, and so is any charge that needs one; formation energies were 0.5 eV off for Schottky and Frenkel pairs, nearly all in halides, and a like calculation of neutral oxygen vacancies was 0.8 eV off."}, "notes": ["Only the nearest neighbours are listed, so longer bonds may be left out.", "The remaining notes are on the crystal's structure and ground state.", "The gap in r²SCAN+rVV10 is typically 20 to 30% too narrow, by our tests."], "caution": "Some of these results are doubtful; see the notes after them.", "structure": {"cell": {"a": 14.969, "c": 29.713}, "sites": [["Ba", "6a", 0, 0, 0.25], ["Ba", "12c", 0, 0, 0.1017], ["Ba", "36f", 0.0243, 0.472, 0.3272], ["Al", "18e", 0.271, 0, 0.25], ["Al", "36f", 0.0315, 0.4767, 0.0489], ["As", "18e", 0.6306, 0, 0.25], ["As", "36f", 0.0393, 0.2237, 0.9313], ["As", "36f", 0.0633, 0.1988, 0.3117]], "relaxed_in": "r²SCAN+rVV10", "starting_structure": "a measured one from the Crystallography Open Database"}, "values": {"host_band_gap_eV": 1.95, "stable_charges": [1, 0], "transition_levels": [{"charges": "+1/0", "above_valence_band_eV": 1.7, "below_conduction_band_eV": 0.24}], "formation_energy_with_fermi_level_at_valence_band_top_eV": {"+1": 0.37, "0": 2.07}, "formation_energy_with_fermi_level_in_mid_gap_eV": 1.34, "growth_for_these_energies": {"favours_the_defect": "most", "chemical_potentials_from_elements_at_0_K_eV": {"Tm": -2.4, "Ba": -1.97}, "in_equilibrium_with": ["elemental Al", "solid AlAs from the Materials Project", "solid TmAs from the Materials Project"]}, "unpaired_electrons_outside_4f_shells": {"+1": 0, "0": 1}}, "ground_state": {"method": "r²SCAN+rVV10", "program": "our DFT code", "energy_above_hull_meV_per_atom": 0, "magnetic_order": "none"}, "notes_on_the_results": {"notes": ["Charges from +1 to −3 were calculated, in a supercell of 66 atoms whose images lie 13.1 Å apart. There, at one mean-value k-point, away from Γ, VASP relaxed 21 defect structures with PBEsol, and then, with r²SCAN+rVV10, the best at each charge that the defect held. A relaxation stops, often at its first step in the second functional, once it is predicted to gain under 4 meV more in the first or 8 meV in the second, and that gain is counted. One that runs out of steps may have up to 50 meV left. The size correction (after Kumagai and Oba) uses a static permittivity of 16.1. Of three sites it is on the one that is lowest at a charge of +1, by 0.31 and 1.17 eV in PBEsol. Its other charges were started only there, and on another site its levels may differ.", "Aligned by the mean electrostatic potential, HSE06's valence-band top lies 0.22 eV below r²SCAN+rVV10's, and its conduction-band bottom 0.13 eV above r²SCAN+rVV10's, whose gap is 1.60 eV with the supercell's settings. Unless it is said below, a deep level stays put while those edges move, so its depth changes by that edge's shift.", "At a charge of 0 the electron has a wide orbital made of the band's own states, so that electron's energy is counted from the conduction-band bottom, and moves with it from r²SCAN to HSE06.", "At a charge of +1, it has 6 As at 3.02 Å, where Ba had 6 As at 3.21 Å. At a charge of 0, with one unpaired electron and 46% of the atoms' spin on one Tm, it has 6 As at 2.95 to 3.06 Å, where Ba had 6 As at 3.21 Å.", "The following capture's numbers are only for information, and aren't settled, since a carrier has a wide orbital, which so small a cell confines. At a charge of 0 the defect can capture a hole from the valence-band top, which frees 1.70 eV. The atoms then move, by 2.2 amu^½ Å in mass-weighted distance, and give 0.17 eV to phonons, so the emission peaks at 1.54 eV. Of that relaxation, 0.07 eV is the correction for the cell's size, mostly for the ions' polarisation beyond it. The motion and its forces are only those within the cell. By the forces that set off that motion, the phonons' mean energy is 23 meV, and so the Huang–Rhys factor is 7.1. That makes the band 0.15 eV wide at half its height in the cold, and 0.23 eV at 300 K. The two states' parabolas cross 3.6 eV up, which is the classical barrier to capture without light. Any error in HSE06's gap passes into these energies.", "The 4f electrons of Tm are held in the core, so any band edge, level or trapping that they would bring is left out. At a charge of −1 the extra electrons spread widely from each of the search's usual starting structures that settled in PBEsol, whose conduction band lies too low. So four distorted starting structures were relaxed again at a k-point where that band lies 0.15 eV higher. None gave a settled structure with those electrons localised in the gap. A DX centre isn't ruled out.", "These further numbers aren't settled. A state at a charge of −1 isn't counted, since a carrier is too loosely held for this method to be trusted on its energy. If it is counted, then by r²SCAN+rVV10's own states, at +1, 0, −1 and −2, (0/−1) lies 0.01 eV below the conduction-band bottom. A carrier in a wide orbital is counted from its band edge there, and moves with it from r²SCAN to HSE06. The energy of so spread an electron depends on the cell. At its one k-point, the perfect crystal's lowest empty level lies 0.06 eV above the conduction-band bottom.", "With the Fermi level at the valence-band top, the formation energy is 6.13 eV at a charge of −2. By these runs that charge is never stable, and in a larger cell the defect may not keep it."]}, "run_times": {"this_property": ["Our DFT code, r²SCAN single point, 2 runs (66 atoms): 17 s (9 k-points) and 25 s (3×3×3 k-mesh) on 16 vCPUs (AMD EPYC).", "Our DFT code, r²SCAN single point with band energies, 3 runs (66 atoms): from 31 s (16 k-points, bands at 4 k-points) to 75 s (9 k-points, bands at 25 k-points) on 16 vCPUs (AMD EPYC), summing to 2.9 min.", "Our DFT code, HSE06 single point (66 atoms, 4 k-points): 9.6 min on 32 vCPUs (AMD EPYC).", "Our DFT code, r²SCAN DFPT Γ-point phonons, permittivity and Born charges with their ground state (66 atoms, 2×2×2 k-mesh, further k-points of its own for the field's response): 7.6 min on 16 vCPUs (AMD EPYC).", "pydefect, finite-size charge corrections, 24 runs: 2 to 5 s each on 4 vCPUs, summing to 77 s.", "Its runs, timed or not, include those on the perfect crystal, and any on an element, but not those behind its hull of competing phases."]}}